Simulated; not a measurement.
{"material": "amorphous SiO₂/largely crystalline HfO₂ with an oxide layer of 75% Ho and 25% Gd", "family": "dipole layers between amorphous silica and largely crystalline hafnia", "design": {"dopant": "Ho", "codopant": "Gd", "share": 25}, "added_cations_1e14_per_cm2": {"Gd": 1.81, "Ho": 5.44}, "method": "Learned potentials made this structure. NEP89 quenched the two films, and PET-MAD relaxed them, and then, with every mass set to 25 u, melted the middle of the stack at 5000 K, held it at 3200 K for 4.5 ps, cooled it to 1400 K in 9 ps and then to 100 K, and relaxed it. r²SCAN in VASP at 420 eV (PAW, Γ point, dipole correction) then relaxed it for up to 12 steps, towards 0.12 eV/Å. Atoms tagged 0 stayed where the potentials put them, and those tagged 2 moved as one body. A threshold shift is the vacuum step of a blank, which is the same stack with a layer of HfO₂, less this stack's. The learned potential is poor for open 4f shells, so it melted Y in place of Gd, and only the DFT relaxation tells the two apart. There Gd is trivalent, with its 4f electrons held in the core, so their levels are left out of the gap. The learned potential is poor for open 4f shells, so it melted Y in place of Ho, and only the DFT relaxation tells the two apart. There Ho is trivalent, with its 4f electrons held in the core, so their levels are left out of the gap. Our DFT code has no PAW file of Eu, Gd or Yb with 4f in the core, so VASP calculated these cells. The undoped ones are our DFT code's.", "check_against_measurements": "This method missed its check: for six elements, differences between mean shifts were 0.32 V off, where 0.25 was allowed and predicting no change gives 0.44. That supports a large change's direction, and not its size. The other quantities are unchecked. Measured with Gd alone, in other stacks: about −0.35 V from a cap of unknown dose, though +0.11 V without the gate's silicon overlayer (Caraveo-Frescas et al., Applied Physics Letters, 2012). No measured shift was compared for Ho.", "limits": "There is no silicon channel, gate metal or fixed charge, and the layer was put at the interface by hand. The potentials have no explicit long-range electrostatics. PET-MAD's energies favour large dipoles more than r²SCAN's do, so it probably exaggerates differences between layers. The slab's free faces can set its gap. The melt's height is fixed by an assumed volume for each oxide, which the added thickness mostly repeats.", "note": "This is one small glass. Its step scatters from glass to glass by 0.6 to 1.2 V, depending on the layer, so only the mean of many is a prediction. A state's shares are of its weight inside VASP's PAW spheres, and another division would give other shares.", "caution": "Some of these results are doubtful; see the notes after them.", "zero_of_the_shifts": "The blank only adds HfO₂ to HfO₂, which should shift nothing, yet its vacuum step lies 0.26 ± 0.05 V from that of the stack with no layer, for an unknown cause. So the zero of these shifts is unsure by about that much, and those from the blank were mostly more negative than the measured ones. This layer's mean shift is negative from the blank and positive from the stack with no layer, so the calculation doesn't show which way it moves a threshold.", "threshold_shift_of_all_cells_V": {"mean": -0.245, "standard_error": 0.076, "cells": 127, "mean_from_the_stack_with_no_layer": 0.015}, "r2SCAN": {"vacuum_step_hafnia_less_silica_eV": -1.803, "slab_gap_eV": 3.907, "highest_filled_state_shares": {"O": 0.93, "Si": 0.0, "Hf": 0.01, "Ho": 0.06, "Gd": 0.0}, "lowest_empty_state_shares": {"O": 0.14, "Si": 0.0, "Hf": 0.85, "Ho": 0.0, "Gd": 0.0}, "threshold_shift_V": 0.177, "largest_force_left_eV_per_angstrom": 0.633, "dopants": {"Gd": {"effective_coordination_number": 6.11, "oxygen_bond_angstrom": 2.311, "share_of_its_oxygens_on_Si": 0.5, "share_of_its_oxygens_on_Hf": 0.5}, "Ho": {"effective_coordination_number": 5.04, "oxygen_bond_angstrom": 2.241, "share_of_its_oxygens_on_Si": 0.6, "share_of_its_oxygens_on_Hf": 0.57}}, "Si_O_Si_bridges": 36, "oxygens_on_one_Si": 24, "O_O_bonds": 0}, "structure_from_the_learned_potentials": {"cell_angstrom": [10.5, 10.5, 29.0], "elements": "O Si O O O O O O O O O O O Si Si Si O O Si Si O O O O Si Si O Si Si O Si O Si O O O O Si O Si Si O O O Si O O O O O Si O O O O O O O Si O Si O Si O O Si Si Si Si O O O O Hf O O O Hf O O O Hf O O Hf O O Hf Hf O O Hf O O O O Hf O O O O Hf Hf O Hf O Hf Hf O Hf O O O Hf O O Hf O O Hf O O O Hf Hf O Hf O O O O Hf Hf O O Hf O O O O O Hf O O Ho O O Ho Gd O O O O O O Ho O Ho O Ho Ho O O Gd", "tags": "10011000111011110011001000001110011011000111110101101001111000011100110012112122211122112221111112212122222121121222112122112111221221122111222111111111111111111111", "positions_angstrom": [[7.62, 8.958, 11.928], [8.002, 7.991, 5.945], [7.133, 3.147, 7.316], [7.793, 6.555, 9.423], [10.328, 3.556, 10.147], [8.863, 3.274, 5.408], [6.727, 7.056, 5.558], [1.797, 2.548, 8.395], [2.538, 8.64, 12.726], [4.635, 4.819, 15.017], [2.666, 6.495, 10.829], [3.029, 1.208, 6.481], [10.105, 9.478, 12.342], [6.519, 10.162, 11.976], [4.65, 3.291, 15.619], [3.312, 7.76, 11.607], [7.755, 9.486, 5.283], [6.931, 1.698, 5.059], [3.679, 3.03, 11.499], [0.452, 8.482, 19.28], [6.109, 5.636, 7.691], [7.339, 0.576, 7.419], [8.784, 0.41, 14.393], [2.779, 5.827, 8.296], [5.842, 5.8, 6.104], [6.678, 1.872, 8.186], [9.803, 2.257, 7.864], [6.895, 0.259, 5.861], [4.739, 9.227, 9.488], [4.69, 7.304, 12.331], [8.983, 4.496, 14.713], [10.271, 7.116, 8.076], [10.006, 3.238, 6.545], [0.776, 0.294, 14.238], [5.038, 2.345, 10.891], [5.298, 10.439, 5.863], [5.056, 5.617, 9.981], [6.625, 2.436, 11.097], [10.113, 4.796, 6.991], [2.876, 5.554, 6.697], [8.895, 7.682, 8.734], [7.254, 2.097, 9.642], [7.166, 3.871, 11.632], [5.662, 10.057, 10.548], [9.092, 8.396, 11.528], [3.244, 2.596, 15.479], [8.03, 8.326, 7.529], [3.041, 3.958, 10.281], [1.516, 6.285, 6.112], [5.769, 10.004, 13.403], [9.952, 9.767, 13.992], [4.183, 9.732, 8.028], [7.143, 1.175, 12.009], [0.881, 2.665, 5.896], [4.234, 6.1, 5.973], [9.321, 8.673, 9.927], [0.986, 9.723, 20.157], [3.391, 8.928, 10.388], [3.377, 5.442, 9.798], [3.01, 3.944, 6.503], [10.464, 6.344, 6.652], [6.355, 4.455, 5.289], [4.367, 0.51, 7.066], [5.995, 2.507, 15.271], [0.496, 0.963, 10.022], [6.167, 6.429, 9.078], [2.219, 2.569, 6.815], [7.271, 3.165, 5.703], [0.336, 2.337, 9.187], [5.576, 7.921, 9.075], [9.401, 7.14, 5.646], [5.075, 1.674, 7.969], [8.748, 6.904, 18.099], [9.155, 10.103, 23.513], [6.923, 4.805, 19.453], [7.331, 9.992, 19.752], [5.654, 8.639, 22.12], [0.287, 2.85, 18.268], [2.155, 0.862, 21.933], [2.156, 3.387, 22.122], [7.405, 0.896, 23.889], [7.558, 8.48, 18.428], [3.839, 5.884, 18.251], [9.129, 1.653, 18.146], [7.404, 7.52, 22.41], [3.903, 6.147, 23.881], [6.943, 5.432, 16.746], [5.131, 6.106, 16.465], [2.155, 10.104, 23.514], [3.906, 8.955, 23.941], [9.153, 0.856, 21.93], [5.823, 0.862, 19.7], [7.492, 1.981, 20.303], [0.559, 2.169, 16.336], [2.322, 2.03, 18.232], [1.65, 4.417, 18.926], [9.999, 1.985, 14.724], [3.905, 0.897, 23.885], [2.155, 8.637, 22.122], [9.759, 5.524, 15.611], [5.656, 6.113, 21.928], [2.275, 6.102, 19.827], [3.905, 2.272, 22.414], [9.155, 3.382, 22.125], [5.655, 4.856, 23.51], [7.402, 3.706, 23.94], [3.903, 7.523, 22.411], [3.55, 3.609, 18.781], [7.404, 8.954, 23.936], [3.608, 8.432, 18.115], [4.027, 2.072, 20.157], [0.406, 3.704, 23.94], [9.589, 9.226, 18.768], [5.656, 10.105, 23.513], [9.156, 8.634, 22.122], [0.402, 6.145, 23.89], [9.091, 0.641, 19.816], [5.648, 7.624, 18.282], [9.158, 6.106, 21.929], [2.448, 0.562, 19.664], [2.149, 6.111, 21.931], [3.905, 3.706, 23.939], [7.849, 5.283, 13.876], [8.729, 5.771, 19.698], [0.404, 7.517, 22.415], [4.233, 10.033, 19.459], [5.465, 6.153, 19.827], [4.183, 4.037, 12.628], [0.405, 8.953, 23.941], [7.404, 6.148, 23.881], [7.381, 9.087, 16.593], [2.154, 4.855, 23.513], [7.404, 2.269, 22.415], [0.208, 7.114, 20.241], [3.787, 7.469, 20.263], [0.405, 2.268, 22.414], [5.655, 3.389, 22.119], [9.728, 8.441, 14.776], [3.93, 4.773, 20.379], [0.396, 1.876, 20.111], [5.657, 0.863, 21.932], [9.155, 4.854, 23.513], [0.403, 0.894, 23.885], [4.87, 3.73, 17.266], [7.35, 3.38, 17.604], [7.311, 7.243, 20.298], [9.411, 4.24, 18.641], [5.72, 5.396, 13.067], [8.226, 7.074, 15.577], [8.578, 3.148, 15.62], [2.314, 10.001, 17.859], [1.689, 7.662, 18.499], [9.344, 6.858, 11.837], [5.929, 7.116, 14.864], [6.192, 1.375, 17.858], [9.23, 4.696, 11.556], [2.696, 1.82, 11.918], [6.397, 0.393, 15.563], [3.709, 7.695, 16.286], [2.421, 0.777, 16.063], [1.664, 0.058, 11.504], [9.9, 3.65, 13.551], [4.332, 10.277, 15.711], [4.33, 8.554, 14.291]]}, "structure_after_r2SCAN": {"cell_angstrom": [10.5, 10.5, 29.0], "elements": "O Si O O O O O O O O O O O Si Si Si O O Si Si O O O O Si Si O Si Si O Si O Si O O O O Si O Si Si O O O Si O O O O O Si O O O O O O O Si O Si O Si O O Si Si Si Si O O O O Hf O O O Hf O O O Hf O O Hf O O Hf Hf O O Hf O O O O Hf O O O O Hf Hf O Hf O Hf Hf O Hf O O O Hf O O Hf O O Hf O O O Hf Hf O Hf O O O O Hf Hf O O Hf O O O O O Hf O O Ho O O Ho Gd O O O O O O Ho O Ho O Ho Ho O O Gd", "tags": "10011000111011110011001000001110011011000111110101101001111000011100110012112122211122112221111112212122222121121222112122112111221221122111222111111111111111111111", "positions_angstrom": [[7.514, 9.008, 12.006], [8.002, 7.991, 5.945], [7.133, 3.147, 7.316], [7.818, 6.502, 9.426], [10.32, 3.606, 10.098], [8.863, 3.274, 5.408], [6.727, 7.056, 5.558], [1.797, 2.548, 8.395], [2.355, 8.649, 12.545], [4.532, 4.926, 14.766], [2.562, 6.43, 10.784], [3.029, 1.208, 6.481], [9.987, 9.579, 12.284], [6.425, 10.236, 11.966], [4.628, 3.393, 15.33], [3.172, 7.753, 11.472], [7.755, 9.486, 5.283], [6.931, 1.698, 5.059], [3.676, 2.989, 11.409], [0.321, 8.772, 18.832], [6.109, 5.636, 7.691], [7.339, 0.576, 7.419], [8.69, 0.537, 14.272], [2.779, 5.827, 8.296], [5.842, 5.8, 6.104], [6.678, 1.872, 8.186], [9.803, 2.257, 7.864], [6.895, 0.259, 5.861], [4.739, 9.209, 9.462], [4.552, 7.34, 12.218], [8.854, 4.673, 14.441], [10.271, 7.116, 8.076], [10.006, 3.238, 6.545], [0.693, 0.496, 14.002], [5.036, 2.316, 10.809], [5.298, 10.439, 5.863], [5.037, 5.651, 9.995], [6.612, 2.462, 11.048], [10.113, 4.796, 6.991], [2.876, 5.554, 6.697], [8.895, 7.682, 8.734], [7.288, 2.087, 9.626], [7.099, 3.938, 11.505], [5.608, 10.075, 10.535], [8.987, 8.478, 11.521], [3.323, 2.539, 15.083], [8.03, 8.326, 7.529], [3.052, 3.913, 10.192], [1.516, 6.285, 6.112], [5.556, 10.169, 13.343], [9.88, 9.922, 13.919], [4.183, 9.732, 8.028], [7.11, 1.22, 11.994], [0.881, 2.665, 5.896], [4.234, 6.1, 5.973], [9.199, 8.728, 9.915], [0.658, 10.046, 19.797], [3.351, 8.867, 10.257], [3.359, 5.416, 9.775], [3.01, 3.944, 6.503], [10.464, 6.344, 6.652], [6.355, 4.455, 5.289], [4.367, 0.51, 7.066], [6.0, 2.654, 14.982], [0.434, 0.988, 10.008], [6.172, 6.426, 9.074], [2.219, 2.569, 6.815], [7.271, 3.165, 5.703], [0.326, 2.364, 9.174], [5.649, 7.94, 9.078], [9.401, 7.14, 5.646], [5.075, 1.674, 7.969], [8.519, 7.113, 17.71], [8.975, 10.342, 23.074], [6.757, 5.035, 19.115], [7.184, 10.213, 19.4], [5.475, 8.878, 21.681], [0.139, 3.134, 17.905], [1.975, 1.101, 21.494], [1.976, 3.626, 21.683], [7.226, 1.135, 23.45], [7.375, 8.699, 18.084], [3.754, 5.936, 17.91], [9.041, 1.853, 17.766], [7.224, 7.76, 21.971], [3.724, 6.386, 23.442], [6.814, 5.52, 16.443], [5.009, 6.235, 16.196], [1.976, 10.343, 23.076], [3.726, 9.194, 23.502], [8.973, 1.096, 21.491], [5.657, 1.053, 19.335], [7.313, 2.214, 19.858], [0.456, 2.455, 15.966], [2.148, 2.292, 17.867], [1.486, 4.686, 18.539], [9.808, 2.172, 14.434], [3.726, 1.136, 23.446], [1.976, 8.876, 21.683], [9.686, 5.681, 15.312], [5.476, 6.352, 21.489], [2.13, 6.395, 19.395], [3.725, 2.511, 21.975], [8.975, 3.621, 21.686], [5.475, 5.095, 23.071], [7.222, 3.946, 23.501], [3.724, 7.762, 21.972], [3.384, 3.852, 18.458], [7.224, 9.194, 23.498], [3.489, 8.905, 17.473], [3.845, 2.294, 19.789], [0.227, 3.943, 23.501], [9.408, 9.436, 18.31], [5.476, 10.344, 23.074], [8.977, 8.873, 21.683], [0.223, 6.384, 23.451], [8.981, 0.815, 19.407], [5.449, 7.844, 17.848], [8.979, 6.345, 21.49], [2.222, 0.828, 19.3], [1.97, 6.35, 21.492], [3.726, 3.945, 23.5], [7.698, 5.458, 13.648], [8.53, 5.993, 19.311], [0.225, 7.756, 21.976], [4.008, 10.309, 19.032], [5.269, 6.378, 19.432], [4.151, 4.016, 12.522], [0.226, 9.192, 23.502], [7.225, 6.387, 23.442], [7.216, 9.301, 16.257], [1.975, 5.094, 23.074], [7.224, 2.508, 21.976], [0.077, 7.396, 19.803], [3.66, 7.674, 19.882], [0.226, 2.508, 21.975], [5.475, 3.628, 21.68], [9.782, 8.64, 14.778], [3.736, 5.01, 20.052], [0.239, 2.161, 19.733], [5.478, 1.102, 21.494], [8.975, 5.093, 23.074], [0.223, 1.133, 23.446], [4.748, 3.774, 16.985], [7.22, 3.53, 17.342], [7.121, 7.485, 19.885], [9.227, 4.459, 18.298], [5.611, 5.455, 12.85], [8.129, 7.247, 15.31], [8.476, 3.34, 15.372], [1.916, 10.294, 17.546], [1.612, 7.983, 18.11], [9.289, 6.953, 11.827], [5.799, 7.275, 14.651], [6.085, 1.476, 17.487], [9.101, 4.841, 11.295], [2.698, 1.781, 11.83], [6.191, 0.538, 15.415], [3.436, 7.642, 15.948], [2.162, 1.04, 15.797], [1.525, 0.118, 11.522], [9.714, 3.808, 13.25], [4.114, 10.169, 15.987], [4.127, 8.603, 14.107]]}, "notes_on_the_results": {"known_limit": "Where our DFT code holds a lanthanide's 4f shell in the core, it uses pslibrary's PAW files with an added f projector. That projector was set by agreement with VASP, so a repeat in VASP isn't wholly independent. "}, "run_times": ["melt and quench of 2 cells with the learned potential PET-MAD, 64 runs (164 atoms): 2,476 to 5,236 s each on 4 vCPUs (AMD EPYC, Intel Xeon).", "r²SCAN relaxation in VASP, 128 runs (164 atoms): 1,748 to 6,874 s each on 16 vCPUs (AMD EPYC, Intel Xeon).", "HSE06 single point in VASP, 4 runs (164 atoms): 1,313 to 2,103 s each on 16 vCPUs (AMD EPYC, Intel Xeon)."]}